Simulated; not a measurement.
{"subject": "A step of wet etching: the Si–O bond of Si(OH)₂F–OSi(OH)₃, attacked in water by H₃O⁺ (hydrolysis), with 6 further water molecules", "context": "The cluster is a free molecule that stands for one site of SiO₂, with no lattice to hold it. The etchant is met in acid baths. Clusters and etchants are crossed systematically, so this needn't be a workable etch, and one step's rate isn't a film's etch rate.", "cluster_smiles": "O[Si](O)(O)[O:2][Si:1](O)(O)F", "etchant_smiles": "[OH3+:3]", "numbered_atoms": "1 is the centre, 2 leaves it, and 3 or an atom like it attacks. Protons on N, O, S and halogens are free to move, so the names are of the starting forms.", "total_charge": 1, "method": {"search": "A learned potential (OrbMol-v2), with a correction for the solvent that we fitted to DFT, searched at random for the complexes, intermediates and saddles, with protons passing directly or by way of the other molecules. It kept only paths on which the named etchant breaks the named bond, though a water may bind the centre too, and which leave the cluster's other bonds whole. So an attack by another of the molecules, on another bond or on a capping group may be faster. Most of that search ran on a quicker network that we taught to copy the potential, which then refined the lowest. All structures are closed shells, so no path by way of radicals, or of the solid's own electrons and holes, was searched.", "structures_and_vibrations": "B3LYP-D4 in PySCF, in a C-PCM continuum of water with SMD's radii (but at least 2 Å for metals), then converged the lowest candidates, followed each saddle downhill to both its ends by relaxations in short steps, and gave the vibrations, by differences of its forces. Its basis is def2-SVP on H to F, and def2-TZVP on heavier atoms without the main groups' f functions, with diffuse functions on N, chalcogens and halogens. Every structure, vibration and energy here is from DFT or beyond. ", "energies": "Final energies are single points by PySCF, in the def2-TZVPD basis with density fitting, in SMD's continuum of water at 25 °C, with SMD18's radii for Br and I and at least 2 Å for each metal. Elements past Kr have def2's scalar-relativistic core potentials, and there is no other relativity, no spin–orbit coupling and no counterpoise correction. The second continuum is C-PCM, with 1.2 times the van der Waals radii (1.32 Å for H, and at least 2.4 Å for metals) and no surface tensions. The values in a vacuum are on the same structures. There most ions with two or more negative charges don't bind their last electrons, which only the basis holds in. CCSD(T) is a composite estimate of its basis limit in a vacuum, with ωB97M-V's solvation energy added: Hartree–Fock in quadruple zeta, MP2's correlation extrapolated from triple and quadruple zeta (both by PySCF), and Psi4's DLPNO-CCSD(T) less its local MP2 in triple zeta, with its normal cut-offs, but for a tight one on pairs and looser ones on triples. The bases are jun-cc-pV(n+d)Z for H, B to F and Al to Cl, cc-pwCVnZ for the d block, and aug-cc-pwCVnZ less its highest diffuse shell for the heavier p block, with core potentials from Cu on. The d block's outer cores and the heavier p block's d shells are correlated, and other cores are frozen. On 14 small reactions of ours, the local approximation was 0.014 eV (0.6% of their mean size) from canonical CCSD(T) on average, and at most 0.04 eV (3%), and bound every complex a little too weakly.", "charges_and_bond_orders": "Charges, Wiberg's bond orders (both in intrinsic atomic orbitals) and frontier levels are ωB97M-V's in SMD. Atoms are numbered by their lines in that point's own structure, and angles are in degrees.", "free_energies": "A free energy adds to each method's energy the zero-point and thermal terms of a rigid rotor and harmonic oscillator, with Grimme's free-rotor entropy for soft modes, at 1 mol/L. Each state is the lowest arrangement that was found for it, with no symmetry number or entropy of conformers, so values are for one bond. Changes of conformer and of hydrogen bonds, the moves of protons away from an intermediate's centre or within the reactants' and products' complexes, and a metal's uptake of water are all taken to be fast.", "barriers_and_rates": "The barrier is the largest rise in free energy along the path, from the separate reactants, their complex, or any intermediate that is reached before that rise's top. B3LYP-D4, with estimated thermal terms, judges which minima off the path are so reached. But where such a minimum seemed deep enough to raise the barrier, and its way in lay within about 30 kJ/mol of that top, ωB97M-V at 25 °C settles it for all methods. Every method's barrier is along the path that is lowest by ωB97M-V, which needn't be its own lowest. Rates are Eyring's, with no tunnelling or recrossing. The continuum is that of pure water at 25 °C at every temperature, which is a rough stand-in for a hot or concentrated bath, and its own entropy is counted in the energy. Bringing molecules together costs a gas's entropy here, so a barrier from the separate reactants probably grows too fast with temperature, by roughly 15 kJ/mol in 100 K, and these rates give no reliable activation energy."}, "known_errors": "These calculations missed their check against measurements, in every method. On 31 measured rates of molecules in water, ωB97M-V's barriers are 13 kJ/mol (17%) off on average, which is over a hundredfold in rate. It orders 49 of 53 clearly different pairs of molecules' rates rightly, but its differences are about as far off as the measured ones are large. Against 19 etch rates of Si, Ge and their compounds, each taken as one site's barrier, it's 27 kJ/mol (30%) off, and orders only 16 of 21 clear pairs rightly, so it doesn't predict selectivities. Its 22 activation energies are 30 kJ/mol (51%) too low on average. No molecule tested an oxidation, fluoride's attack on Si, or any bond of Si or Ge but Si–O, and nothing tested HfO₂, ZrO₂, a low-k film or any III–V compound but AlN. For Si–O bonds, ωB97M-V's barriers are 13 kJ/mol (19%) too high on average for four methylsiloxanes with H₃O⁺ and OH⁻, but 30 (30%) too low against six etch rates of silica. H₃O⁺ has to stay beside the bond, and one of its own few waters attacks, so its barrier is probably higher than in a bath. Water's own path also runs in such a bath, so a barrier above water's doesn't mean that this etchant slows the step. In our own tests, three new searches in place of the one, with an earlier and less thorough way of following them up, moved 102 barriers by 4 kJ/mol (6%) on average, 13 of them by over 10, and by at most 26. Converging and vibrating the structures again in a triple-zeta basis on every atom moved 21 smaller cases' barriers by 1.2 kJ/mol (1.4%) on average, and by at most 4. The forces leave out the grid's response. Adding it, on a finer grid, moved 34 structures' free energies by 0.3 kJ/mol on average (0.4% of a typical barrier), and by at most 3.", "separate_reactants": {"about": "The zero of every level is the cluster alone at 1 mol/L, and the etchant together with its waters at 1 mol/L, each in the continuum. The etchant's waters are arranged as in a further search, for forms with fewer hydrogen bonds, whose softer vibrations lower the free energy. ", "cluster": {"centre": "Si6", "centre's_charge": 2.04, "centre's_neighbours": [{"atoms": "Si6–O5", "group": "O(Si), which leaves", "length_ang": 1.609, "bond_order": 0.73, "charge": -1.03, "hydrogen_bonds_accepted": 0}, {"atoms": "Si6–O7", "group": "OH", "length_ang": 1.621, "bond_order": 0.78, "charge": -0.91, "hydrogen_bonds_accepted": 0, "angle_from_the_leaving_atom": 114}, {"atoms": "Si6–O8", "group": "OH", "length_ang": 1.618, "bond_order": 0.78, "charge": -0.91, "hydrogen_bonds_accepted": 0, "angle_from_the_leaving_atom": 109}, {"atoms": "Si6–F9", "group": "F", "length_ang": 1.608, "bond_order": 0.63, "charge": -0.58, "hydrogen_bonds_accepted": 0, "angle_from_the_leaving_atom": 106}], "highest_filled_eV": -11.588, "lowest_empty_eV": 0.46, "imaginary_modes_counted_as_real_per_cm": ["20i"]}, "etchant_with_its_waters": {"molecules": "H₃O⁺ + 6 H₂O", "highest_filled_eV": -11.662, "imaginary_modes_counted_as_real_per_cm": ["61i", "9i"]}}, "mechanism": "associative: the centre takes a new group, and the bond breaks afterwards", "lowest_path_found": [{"point": "the reactants' complex", "molecules": "Si₂H₅O₆F + H₃O⁺ + 6 H₂O", "energy_without_thermal_terms_by_ωB97M-V_kJ_per_mol": -86.8, "centre": "Si6", "centre's_charge": 2.01, "centre's_neighbours": [{"atoms": "Si6–O5", "group": "O(Si), which leaves", "length_ang": 1.621, "bond_order": 0.72, "charge": -1.03, "hydrogen_bonds_accepted": 0}, {"atoms": "Si6–O7", "group": "OH", "length_ang": 1.624, "bond_order": 0.76, "charge": -0.91, "hydrogen_bonds_accepted": 1, "angle_from_the_leaving_atom": 111}, {"atoms": "Si6–O8", "group": "OH", "length_ang": 1.614, "bond_order": 0.8, "charge": -0.93, "hydrogen_bonds_accepted": 0, "angle_from_the_leaving_atom": 113}, {"atoms": "Si6–F9", "group": "F", "length_ang": 1.604, "bond_order": 0.63, "charge": -0.58, "hydrogen_bonds_accepted": 0, "angle_from_the_leaving_atom": 107}]}, {"point": "saddle 1", "what": "Between the two ends of its descents, Si6–O13 forms and H31 moves from O13 to O14.", "unstable_mode_per_cm": "606i", "that_mode_mostly_changes": ["O13–H31", "O14–H31"], "free_energy_at_25_C_kJ_per_mol": {"ωB97M-V": 60.1, "PBE0-D3(BJ)": 52.6, "r²SCAN-D4": 43.2, "LC-ωPBE-D3(BJ)": 59.5, "ωB97M-V in C-PCM": 75.5}, "energy_without_thermal_terms_by_ωB97M-V_kJ_per_mol": -40.2, "centre": "Si6", "centre's_charge": 1.93, "centre's_neighbours": [{"atoms": "Si6–O5", "group": "O(Si), which leaves", "length_ang": 1.646, "bond_order": 0.66, "charge": -1.02, "hydrogen_bonds_accepted": 0}, {"atoms": "Si6–O7", "group": "OH", "length_ang": 1.657, "bond_order": 0.74, "charge": -0.91, "hydrogen_bonds_accepted": 0, "angle_from_the_leaving_atom": 119}, {"atoms": "Si6–O8", "group": "OH", "length_ang": 1.673, "bond_order": 0.69, "charge": -0.88, "hydrogen_bonds_accepted": 1, "angle_from_the_leaving_atom": 118}, {"atoms": "Si6–F9", "group": "F", "length_ang": 1.678, "bond_order": 0.52, "charge": -0.64, "hydrogen_bonds_accepted": 0, "angle_from_the_leaving_atom": 95}, {"atoms": "Si6–O13", "group": "OH", "length_ang": 1.941, "bond_order": 0.39, "charge": -0.75, "hydrogen_bonds_accepted": 2, "angle_from_the_leaving_atom": 84}], "other_changing_bonds": [{"atoms": "O13–H31", "length_ang": 1.234, "bond_order": 0.4}, {"atoms": "O14–H31", "length_ang": 1.19, "bond_order": 0.44}]}, {"point": "intermediate 1", "what": "an adduct", "molecules": "Si₂H₆O₇F⁻ + 2 H₃O⁺ + 4 H₂O", "free_energy_at_25_C_kJ_per_mol": {"ωB97M-V": 55.0, "PBE0-D3(BJ)": 47.6, "r²SCAN-D4": 39.2, "LC-ωPBE-D3(BJ)": 55.4, "ωB97M-V in C-PCM": 56.8}, "energy_without_thermal_terms_by_ωB97M-V_kJ_per_mol": -57.1, "centre": "Si6", "centre's_charge": 1.93, "centre's_neighbours": [{"atoms": "Si6–O5", "group": "O(Si), which leaves", "length_ang": 1.708, "bond_order": 0.56, "charge": -1.04, "hydrogen_bonds_accepted": 0}, {"atoms": "Si6–O7", "group": "OH", "length_ang": 1.698, "bond_order": 0.64, "charge": -0.84, "hydrogen_bonds_accepted": 1, "angle_from_the_leaving_atom": 91}, {"atoms": "Si6–O8", "group": "OH", "length_ang": 1.683, "bond_order": 0.68, "charge": -0.88, "hydrogen_bonds_accepted": 1, "angle_from_the_leaving_atom": 92}, {"atoms": "Si6–F9", "group": "F", "length_ang": 1.741, "bond_order": 0.48, "charge": -0.66, "hydrogen_bonds_accepted": 0, "angle_from_the_leaving_atom": 178}, {"atoms": "Si6–O13", "group": "OH", "length_ang": 1.696, "bond_order": 0.64, "charge": -0.84, "hydrogen_bonds_accepted": 1, "angle_from_the_leaving_atom": 90}]}, {"point": "saddle 2", "what": "Between the two ends of its descents, H31 moves from O14 to O5.", "unstable_mode_per_cm": "367i", "that_mode_mostly_changes": ["O14–H31", "O5–H31"], "free_energy_at_25_C_kJ_per_mol": {"ωB97M-V": 59.6, "PBE0-D3(BJ)": 57.7, "r²SCAN-D4": 46.7, "LC-ωPBE-D3(BJ)": 63.1, "ωB97M-V in C-PCM": 66.8}, "energy_without_thermal_terms_by_ωB97M-V_kJ_per_mol": -40.5, "centre": "Si6", "centre's_charge": 1.93, "centre's_neighbours": [{"atoms": "Si6–O5", "group": "OH(Si), which leaves", "length_ang": 1.854, "bond_order": 0.41, "charge": -0.89, "hydrogen_bonds_accepted": 0}, {"atoms": "Si6–O7", "group": "OH", "length_ang": 1.656, "bond_order": 0.72, "charge": -0.9, "hydrogen_bonds_accepted": 0, "angle_from_the_leaving_atom": 88}, {"atoms": "Si6–O8", "group": "OH", "length_ang": 1.674, "bond_order": 0.69, "charge": -0.88, "hydrogen_bonds_accepted": 1, "angle_from_the_leaving_atom": 87}, {"atoms": "Si6–F9", "group": "F", "length_ang": 1.701, "bond_order": 0.52, "charge": -0.64, "hydrogen_bonds_accepted": 0, "angle_from_the_leaving_atom": 177}, {"atoms": "Si6–O13", "group": "OH", "length_ang": 1.683, "bond_order": 0.66, "charge": -0.86, "hydrogen_bonds_accepted": 1, "angle_from_the_leaving_atom": 86}], "other_changing_bonds": [{"atoms": "O5–H31", "length_ang": 1.148, "bond_order": 0.47}, {"atoms": "O14–H31", "length_ang": 1.287, "bond_order": 0.35}]}, {"point": "intermediate 2", "what": "an adduct", "molecules": "Si₂H₇O₇F + H₃O⁺ + 5 H₂O", "free_energy_at_25_C_kJ_per_mol": {"ωB97M-V": 58.5, "PBE0-D3(BJ)": 58.6, "r²SCAN-D4": 48.9, "LC-ωPBE-D3(BJ)": 63.4, "ωB97M-V in C-PCM": 63.7}, "energy_without_thermal_terms_by_ωB97M-V_kJ_per_mol": -48.6, "centre": "Si6", "centre's_charge": 1.94, "centre's_neighbours": [{"atoms": "Si6–O5", "group": "OH(Si), which leaves", "length_ang": 1.873, "bond_order": 0.39, "charge": -0.87, "hydrogen_bonds_accepted": 0}, {"atoms": "Si6–O7", "group": "OH", "length_ang": 1.659, "bond_order": 0.71, "charge": -0.9, "hydrogen_bonds_accepted": 0, "angle_from_the_leaving_atom": 86}, {"atoms": "Si6–O8", "group": "OH", "length_ang": 1.67, "bond_order": 0.7, "charge": -0.88, "hydrogen_bonds_accepted": 1, "angle_from_the_leaving_atom": 86}, {"atoms": "Si6–F9", "group": "F", "length_ang": 1.69, "bond_order": 0.53, "charge": -0.63, "hydrogen_bonds_accepted": 0, "angle_from_the_leaving_atom": 179}, {"atoms": "Si6–O13", "group": "OH", "length_ang": 1.679, "bond_order": 0.67, "charge": -0.86, "hydrogen_bonds_accepted": 1, "angle_from_the_leaving_atom": 86}]}, {"point": "saddle 3", "what": "Between the two ends of its descents, Si6–O5 breaks.", "unstable_mode_per_cm": "72i", "that_mode_mostly_changes": ["O5–Si6"], "free_energy_at_25_C_kJ_per_mol": {"ωB97M-V": 60.1, "PBE0-D3(BJ)": 61.0, "r²SCAN-D4": 54.1, "LC-ωPBE-D3(BJ)": 68.9, "ωB97M-V in C-PCM": 63.5}, "energy_without_thermal_terms_by_ωB97M-V_kJ_per_mol": -39.6, "centre": "Si6", "centre's_charge": 1.99, "centre's_neighbours": [{"atoms": "Si6–O5", "group": "OH(Si), which leaves", "length_ang": 2.576, "bond_order": 0.1, "charge": -0.9, "hydrogen_bonds_accepted": 0}, {"atoms": "Si6–O7", "group": "OH", "length_ang": 1.612, "bond_order": 0.81, "charge": -0.92, "hydrogen_bonds_accepted": 0, "angle_from_the_leaving_atom": 80}, {"atoms": "Si6–O8", "group": "OH", "length_ang": 1.639, "bond_order": 0.73, "charge": -0.89, "hydrogen_bonds_accepted": 1, "angle_from_the_leaving_atom": 79}, {"atoms": "Si6–F9", "group": "F", "length_ang": 1.626, "bond_order": 0.6, "charge": -0.6, "hydrogen_bonds_accepted": 0, "angle_from_the_leaving_atom": 175}, {"atoms": "Si6–O13", "group": "OH", "length_ang": 1.648, "bond_order": 0.71, "charge": -0.87, "hydrogen_bonds_accepted": 1, "angle_from_the_leaving_atom": 74}]}, {"point": "the products' complex", "molecules": "SiH₄O₄ + SiH₃O₃F + H₃O⁺ + 5 H₂O", "energy_without_thermal_terms_by_ωB97M-V_kJ_per_mol": -71.4, "centre": "Si6", "centre's_charge": 2.0, "centre's_neighbours": [{"atoms": "Si6–O5", "group": "OH(Si), which leaves", "length_ang": 3.767, "bond_order": 0, "charge": -0.9, "hydrogen_bonds_accepted": 1}, {"atoms": "Si6–O7", "group": "OH", "length_ang": 1.628, "bond_order": 0.75, "charge": -0.9, "hydrogen_bonds_accepted": 1}, {"atoms": "Si6–O8", "group": "OH", "length_ang": 1.627, "bond_order": 0.76, "charge": -0.91, "hydrogen_bonds_accepted": 1}, {"atoms": "Si6–F9", "group": "F", "length_ang": 1.605, "bond_order": 0.63, "charge": -0.59, "hydrogen_bonds_accepted": 0}, {"atoms": "Si6–O13", "group": "OH", "length_ang": 1.617, "bond_order": 0.79, "charge": -0.93, "hydrogen_bonds_accepted": 0}]}], "barrier": {"range_over_the_methods_kJ_per_mol": 21.4, "that_range_as_percent_of_ωB97M-V's_barrier": 36, "by_ωB97M-V_it_runs": "from the separate reactants to saddle 3", "its_parts_by_ωB97M-V_kJ_per_mol": {"energy_in_a_vacuum": -61.3, "the_continuum": 21.7, "zero_point_energy": 24.4, "thermal_enthalpy": -11.8, "minus_T_times_entropy": 87.1}, "the_same_rise_by_the_structures'_B3LYP-D4_kJ_per_mol": 50.3}, "rates": [{"celsius": 25, "barrier_by_ωB97M-V_kJ_per_mol": 60.1, "log10_of_the_rate_per_second_with_1_mol_per_L_of_etchant": {"ωB97M-V": 2.3, "PBE0-D3(BJ)": 2.1, "r²SCAN-D4": 3.3, "LC-ωPBE-D3(BJ)": 0.7, "ωB97M-V in C-PCM": -0.4}, "log10_of_the_dilute_rate_constant_from_the_separate_reactants_by_ωB97M-V_L_per_mol_s": 2.3}, {"celsius": 80, "barrier_by_ωB97M-V_kJ_per_mol": 76.3, "log10_of_the_rate_per_second_with_1_mol_per_L_of_etchant": {"ωB97M-V": 1.6, "PBE0-D3(BJ)": 1.6, "r²SCAN-D4": 2.6, "LC-ωPBE-D3(BJ)": 0.4, "ωB97M-V in C-PCM": -0.7}}, {"celsius": 160, "barrier_by_ωB97M-V_kJ_per_mol": 100.0, "log10_of_the_rate_per_second_with_1_mol_per_L_of_etchant": {"ωB97M-V": 0.9, "PBE0-D3(BJ)": 1.1, "r²SCAN-D4": 1.9, "LC-ωPBE-D3(BJ)": 0.2, "ωB97M-V in C-PCM": -1.0}}], "net_reaction": {"about": "That bond's reaction with the neutral reagent, between separate molecules in the continuum with no explicit water, each at 1 mol/L but for water, which is pure. Against eight measured equilibria, ωB97M-V's net reactions are 28 kJ/mol (109%) too favourable for the four in which HF replaces a borate's OH, and 6 (47%) off on average for the rest.", "smiles": "O + O[Si](O)(O)O[Si](O)(O)F >> O[Si](O)(O)F + O[Si](O)(O)O", "free_energy_at_25_C_kJ_per_mol": {"ωB97M-V": 1.9, "PBE0-D3(BJ)": 2.2, "r²SCAN-D4": 1.5, "LC-ωPBE-D3(BJ)": 3.6, "CCSD(T)": 3.9, "ωB97M-V in C-PCM": 2.9}, "energy_without_thermal_terms_by_ωB97M-V_kJ_per_mol": 19.5}, "other_saddles_or_held_points": {"about": "These are the structures' own B3LYP-D4 energies, with no thermal terms, above the reactants' complex. None is on the paths above.", "list": [{"between": ["the products' complex", "intermediate 1"], "is_a_saddle": true, "energy_kJ_per_mol": 92.4, "changing_bonds_ang": ["O–Si 2.22", "O–H 1.04", "O–H 1.49"]}]}, "starts_in_the_search": 9928, "series": ["Si–OSi(OH)₃, with OH or F on the centre, in which what changes is the number of F groups on the centre", "M(OH)₂F–OM(OH)₃, in which what changes is the element M", "Si(OH)₂F–OSi(OH)₃ with each etchant"], "structures_ang": {"the separate cluster": ["O -1.373 -2.008 1.056", "Si -1.193 -0.834 -0.059", "O -0.459 -1.336 -1.431", "O -2.723 -0.322 -0.278", "O -0.245 0.373 0.488", "Si 1.176 1.127 0.499", "O 1.483 1.993 -0.837", "O 2.341 0.025 0.709", "F 1.125 2.130 1.755", "H -0.593 -2.498 1.358", "H -0.848 -2.066 -1.935", "H -2.898 0.391 -0.910", "H 0.929 2.752 -1.075", "H 3.277 0.275 0.660"], "the reactants' complex": ["O -2.585 1.383 -1.478", "Si -1.117 1.935 -1.888", "O -0.278 2.356 -0.543", "O -1.264 3.272 -2.805", "O -0.270 0.780 -2.684", "Si 0.706 -0.504 -2.528", "O 0.169 -1.501 -1.365", "O 2.253 -0.105 -2.297", "F 0.677 -1.282 -3.931", "O -0.423 1.320 1.859", "O 2.349 1.870 -0.471", "O -0.271 -2.669 2.808", "O -1.933 -0.738 2.062", "O 1.987 0.442 1.826", "O -2.336 -1.152 -0.575", "O 1.599 -2.045 0.904", "H -2.627 0.447 -1.150", "H 0.719 2.323 -0.570", "H -1.794 3.242 -3.616", "H -0.794 -1.458 -1.090", "H 2.429 0.622 -1.641", "H 0.538 0.964 1.923", "H 2.508 0.464 2.644", "H -1.059 0.516 1.940", "H 2.392 1.434 0.415", "H 3.031 2.559 -0.480", "H 0.437 -2.555 2.127", "H -0.618 -3.564 2.669", "H -2.675 -0.642 2.680", "H -1.369 -1.496 2.400", "H 1.943 -0.510 1.534", "H -0.500 1.719 0.934", "H -2.300 -1.074 0.413", "H -3.000 -1.830 -0.777", "H 1.127 -1.902 0.047", "H 2.351 -2.623 0.705"], "saddle 1": ["O 2.539 -1.624 -0.156", "Si 1.572 -0.557 -0.948", "O 1.697 -0.682 -2.574", "O 2.058 0.954 -0.548", "O 0.094 -0.848 -0.401", "Si -1.484 -1.283 -0.577", "O -2.058 -2.611 0.232", "O -2.501 -0.252 -1.414", "F -1.223 -2.184 -1.969", "O 1.488 -2.693 2.139", "O 0.114 2.630 -1.402", "O 0.117 -0.679 2.816", "O -1.762 -0.217 1.021", "O -0.950 2.065 0.966", "O 1.443 1.446 2.112", "O -1.196 1.284 -3.316", "H 3.491 -1.652 -0.339", "H 1.275 -1.434 -3.015", "H 1.475 1.677 -0.900", "H -2.920 0.449 -0.894", "H -0.122 2.016 1.508", "H 0.936 -3.456 1.903", "H 1.925 -2.412 1.299", "H -0.661 -0.586 2.177", "H 0.245 3.564 -1.626", "H -0.372 2.216 -2.169", "H 0.708 0.123 2.626", "H 0.654 -1.533 2.546", "H -2.286 -2.489 1.164", "H -2.660 -0.216 1.391", "H -1.379 0.954 0.960", "H -0.633 2.312 0.046", "H 1.876 1.313 1.235", "H 2.072 1.919 2.679", "H -1.837 1.789 -3.839", "H -1.738 0.700 -2.734"], "intermediate 1": ["O 2.334 -1.617 -0.241", "Si 1.426 -0.406 -0.899", "O 1.571 -0.489 -2.525", "O 2.067 1.007 -0.331", "O -0.065 -0.584 -0.371", "Si -1.672 -1.163 -0.382", "O -1.166 -2.642 0.281", "O -1.810 -0.956 -2.046", "F -3.308 -1.756 -0.329", "O 0.955 -2.793 1.658", "O 0.200 2.837 -1.278", "O 0.730 -0.992 3.432", "O -2.138 0.101 0.651", "O -0.883 2.253 1.007", "O 1.257 1.432 2.247", "O -0.557 1.116 -3.221", "H 3.293 -1.656 -0.378", "H 0.934 0.075 -3.021", "H 1.616 1.813 -0.673", "H -2.677 -1.203 -2.401", "H -0.079 2.005 1.573", "H 0.064 -2.791 1.131", "H 1.626 -2.438 1.002", "H -0.184 -0.946 3.757", "H 0.272 3.765 -1.550", "H -0.162 2.334 -2.054", "H 0.911 -0.108 3.026", "H 0.860 -2.067 2.398", "H -1.878 -3.273 0.466", "H -3.079 0.120 0.880", "H -1.415 1.370 0.857", "H -0.514 2.536 0.102", "H 1.760 1.287 1.408", "H 1.774 2.060 2.775", "H -0.912 1.365 -4.088", "H -1.148 0.403 -2.864"], "saddle 2": ["O 1.899 0.960 -0.915", "Si 1.464 -0.502 -0.310", "O 2.284 -0.722 1.083", "O 1.752 -1.723 -1.337", "O -0.157 -0.365 0.017", "Si -1.450 -1.551 0.617", "O -0.220 -2.532 1.133", "O -1.994 -1.629 -0.964", "F -2.679 -2.580 1.184", "O 1.438 0.156 3.540", "O -0.297 -1.438 -3.097", "O -0.460 1.544 2.585", "O -1.984 -0.278 1.580", "O -1.219 1.614 -0.923", "O 0.607 2.937 0.652", "O 0.273 1.241 -3.140", "H 1.508 1.192 -1.791", "H 3.236 -0.905 1.056", "H 1.124 -1.778 -2.102", "H -2.779 -2.184 -1.088", "H -0.803 2.361 -0.438", "H 1.792 -0.252 2.715", "H 1.114 -0.583 4.080", "H -1.088 0.864 2.154", "H -0.529 -2.028 -3.830", "H -1.007 -1.545 -2.414", "H -0.040 2.105 1.852", "H 0.302 0.992 3.021", "H -0.505 -3.361 1.544", "H -2.773 -0.466 2.111", "H -0.663 0.573 -0.410", "H -0.834 1.654 -1.837", "H 1.276 2.415 0.156", "H 1.009 3.796 0.855", "H 0.040 0.305 -3.355", "H 0.362 1.711 -3.982"], "intermediate 2": ["O 1.953 0.941 -0.743", "Si 1.435 -0.553 -0.325", "O 2.225 -0.924 1.052", "O 1.693 -1.678 -1.461", "O -0.214 -0.383 -0.079", "Si -1.475 -1.602 0.576", "O -0.177 -2.559 0.963", "O -2.110 -1.618 -0.968", "F -2.627 -2.676 1.190", "O 1.698 0.452 3.441", "O -0.410 -1.341 -3.121", "O -0.449 1.515 2.587", "O -1.940 -0.367 1.614", "O -1.242 1.691 -1.006", "O 0.563 2.955 0.686", "O 0.491 1.283 -3.085", "H 1.634 1.229 -1.633", "H 2.011 -1.804 1.408", "H 1.013 -1.714 -2.182", "H -2.898 -2.171 -1.079", "H -0.831 2.400 -0.468", "H 1.999 -0.037 2.642", "H 1.587 -0.221 4.131", "H -1.035 0.791 2.176", "H -0.649 -1.900 -3.875", "H -1.124 -1.458 -2.448", "H -0.090 2.112 1.844", "H 0.383 1.056 2.994", "H -0.388 -3.413 1.366", "H -2.690 -0.571 2.193", "H -0.667 0.507 -0.458", "H -0.780 1.748 -1.876", "H 0.985 3.793 0.933", "H 1.252 2.405 0.252", "H 0.170 0.382 -3.325", "H 0.703 1.731 -3.918"], "saddle 3": ["O -1.499 2.251 0.526", "Si -0.527 1.111 1.219", "O -1.288 0.447 2.500", "O 0.843 1.845 1.719", "O -0.232 -0.007 0.070", "Si -1.941 -0.947 -1.613", "O -1.734 -2.230 -0.659", "O -2.775 0.326 -1.004", "F -2.919 -1.563 -2.757", "O -1.180 -2.222 2.004", "O 1.045 1.586 -2.272", "O 2.070 -1.371 0.125", "O -0.657 -0.438 -2.512", "O 1.502 -2.664 2.474", "O -0.347 3.587 -1.581", "O 2.691 1.249 -0.299", "H -2.192 1.822 -0.023", "H -1.331 -0.542 2.467", "H 1.590 1.830 1.080", "H -3.724 0.202 -0.843", "H 1.791 -3.585 2.578", "H -1.730 -2.872 2.467", "H -0.244 -2.463 2.211", "H 1.988 -1.885 0.964", "H 0.414 0.803 -2.286", "H 0.493 2.430 -2.014", "H 2.204 -2.023 -0.579", "H 1.730 1.439 -1.530", "H -1.470 -2.154 0.293", "H -0.715 -0.606 -3.467", "H 0.595 -0.554 0.070", "H 1.813 -2.210 3.275", "H -0.778 3.251 -0.757", "H 0.193 4.346 -1.308", "H 3.610 1.536 -0.417", "H 2.713 0.278 -0.121"], "the products' complex": ["O -2.676 -0.110 1.998", "Si -1.298 0.745 2.118", "O -1.366 1.700 3.441", "O -1.141 1.733 0.821", "O -0.052 -0.326 2.188", "Si -1.151 -2.520 -0.670", "O 0.085 -2.263 0.358", "O -2.397 -1.517 -0.373", "F -1.689 -4.008 -0.399", "O 2.533 -1.597 -0.687", "O 1.916 0.589 -1.827", "O 2.448 0.710 2.158", "O -0.653 -2.523 -2.209", "O -0.275 0.030 -3.074", "O 1.432 2.219 0.135", "O -2.304 0.884 -1.514", "H -2.733 -0.728 1.235", "H -1.415 1.290 4.318", "H -0.225 2.006 0.553", "H -2.471 -0.666 -0.894", "H -1.049 0.467 -2.630", "H 3.168 -1.483 0.038", "H 1.697 -1.908 -0.264", "H 2.774 1.099 2.985", "H 1.053 0.408 -2.340", "H 1.721 1.272 -1.099", "H 3.142 0.095 1.869", "H 2.194 -0.292 -1.356", "H 0.004 -1.589 1.088", "H -0.464 -1.647 -2.633", "H 0.878 0.021 2.234", "H -0.318 0.265 -4.014", "H 1.759 3.129 0.054", "H 1.919 1.807 0.892", "H -1.951 1.336 -0.709", "H -3.094 1.374 -1.789"]}, "run_times": ["search by a learned potential (OrbMol-v2) plus a model of solvation (36 atoms): 954 s on 32 vCPUs (AMD EPYC).", "convergence of saddles, with the descents to their ends, by B3LYP-D4 in C-PCM water, in PySCF, 4 runs (36 atoms): 1,128 to 1,511 s each on 16 vCPUs (AMD EPYC, Intel Xeon).", "relaxation of the lowest candidates by B3LYP-D4 in C-PCM water, in PySCF, 5 runs (36 atoms): 86 to 926 s each on 16 vCPUs (AMD EPYC, Intel Xeon).", "vibrations by B3LYP-D4 in C-PCM water, in PySCF, 7 runs (36 atoms): 1,075 to 1,831 s each on 32 vCPUs (AMD EPYC, Intel Xeon).", "def2-TZVPD single points in PySCF, in four functionals in SMD water, and in ωB97M-V also in C-PCM and a vacuum, 9 runs (36 atoms): 1,010 to 1,640 s each on 8 vCPUs (AMD EPYC, Intel Xeon).", "search by a learned potential (OrbMol-v2) plus a model of solvation, 2 runs (14 to 22 atoms): 110 to 898 s each on 16 vCPUs (AMD EPYC, Intel Xeon).", "relaxation of the lowest candidates by B3LYP-D4 in C-PCM water, in PySCF (14 atoms): 283 s on 8 vCPUs (AMD EPYC).", "vibrations by B3LYP-D4 in C-PCM water, in PySCF, 2 runs (14 to 22 atoms): 184 to 265 s each on 16 vCPUs (AMD EPYC).", "relaxation of the lowest candidates by B3LYP-D4 in C-PCM water, in PySCF, 4 runs (3 to 22 atoms): 17 to 239 s each on 4 vCPUs (AMD EPYC).", "search by a learned potential (OrbMol-v2) plus a model of solvation, 3 runs (3 to 9 atoms): 10 to 208 s each on 4 vCPUs (AMD EPYC).", "vibrations by B3LYP-D4 in C-PCM water, in PySCF, 3 runs (3 to 9 atoms): 7 to 67 s each on 4 vCPUs (AMD EPYC).", "def2-TZVPD single points in PySCF, in four functionals in SMD water, and in ωB97M-V also in C-PCM and a vacuum, 5 runs (3 to 22 atoms): 18 to 389 s each on 4 vCPUs (AMD EPYC, Intel Xeon)."]}